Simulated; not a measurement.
{"formula": "C16H18O2", "space_group": "Fdd2", "property": "spin–orbit splittings at the band edges", "method": {"name": "r²SCAN with spin–orbit coupling", "program": "dft", "known_error": "In our tests on 11 semiconductors with no atom heavier than tellurium, r²SCAN's split-off energies were typically 5% under the measured ones (in Carrier and Wei, arXiv:cond-mat/0403409), while its gaps are usually too narrow, and its spin splittings have had only one test against measurement (Sakano et al., arXiv:1205.3005)."}, "notes": ["The bands, and so the gap, were made self-consistent with spin–orbit coupling, with no atom moved.", "Coordinates of k are in the reciprocal axes of the conventional cell.", "The remaining notes are on the crystal's structure and ground state.", "In a crystal of molecules, the gap in r²SCAN+rVV10 was typically 35 to 45% narrower than by G₀W₀ in our tests."], "structure": {"cell": {"a": 15.108, "b": 19.649, "c": 8.575}, "sites": [["C", "16b", 0.0268, 0.1921, 0], ["C", "16b", 0.046, 0.4875, 0.2421], ["C", "16b", 0.0569, 0.3944, 0.8743], ["C", "16b", 0.0614, 0.2301, 0.1227], ["C", "16b", 0.0672, 0.3325, 0.5034], ["C", "16b", 0.0803, 0.447, 0.1206], ["C", "16b", 0.0818, 0.1755, 0.8744], ["C", "16b", 0.1012, 0.002, 0.8676], ["H", "16b", 0.0012, 0.3883, 0.7951], ["H", "16b", 0.0198, 0.243, 0.2212], ["H", "16b", 0.0553, 0.1448, 0.7803], ["H", "16b", 0.0709, 0.3855, 0.5417], ["H", "16b", 0.0746, 0.0328, 0.9616], ["H", "16b", 0.0828, 0.3443, 0.9062], ["H", "16b", 0.097, 0.3315, 0.3874], ["H", "16b", 0.1093, 0.4239, 0.8178], ["H", "16b", 0.1075, 0.3023, 0.5833], ["O", "16b", 0.0227, 0.4295, 0.0063]], "relaxed_in": "r²SCAN+rVV10", "starting_structure": "a measured one from the Crystallography Open Database"}, "values": {"r²SCAN_gap_without_the_coupling_eV": 3.56, "r²SCAN_gap_with_the_coupling_eV": 3.56, "valence_top_at": "Γ", "conduction_bottom_at": "near k = (0.51, 0.01, 0.22)", "valence_spin_splitting_meV": 0, "valence_spin_splitting_coefficient_α_eV_Å": "under 0.05", "conduction_spin_splitting_meV": 0}, "ground_state": {"method": "r²SCAN+rVV10", "program": "dft", "energy_above_hull_meV_per_atom": 162, "magnetic_order": "none"}, "notes_on_the_results": {"notes": ["Without the coupling, neither edge is a threefold level that lies clear of the other bands, so no split-off energy is given.", "Spins at the valence edge: the band's two branches lie within 1 meV of each other. Near Γ they have no splitting that is linear in k, or one with a coefficient under 0.05 eV Å.", "Spins at the conduction edge: the band's two branches lie within 1 meV of each other. The edge is a valley away from the k-points at which time reversal makes them meet, so it has no linear coefficient."]}, "run_times": {"this_property": ["r²SCAN single point, 2 runs (72 atoms): 7 s (3×3×3 k-mesh) and 18 s (75 k-points) on 16 vCPUs (AMD EPYC).", "r²SCAN single point with band energies, 3 runs (72 atoms, 3×3×3 k-mesh): from 10 s (bands at 8 k-points) to 31 s (bands at 51 k-points) on 16 vCPUs (AMD EPYC), summing to 56 s.", "r²SCAN+SOC single point with band energies (72 atoms, 3×3×3 k-mesh, with a search for the band edges over many further k-points): 2.6 min on 16 vCPUs (Intel Xeon).", "Together these used 63 vCPU-minutes."]}}